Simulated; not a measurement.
{"formula": "Ca2PdCu4Ga3", "space_group": "P-4m2", "property": "plasma frequency and Fermi velocity", "method": {"name": "r²SCAN", "program": "The DFT code and BoltzTraP2 26.3.1", "known_error": "In our tests on 28 metals, its plasma frequencies missed the measured ones by 13% in the median and were mostly too high, most of all in the magnets Fe and FeSn, at 1.7 and 2.6 times the measured."}, "notes": ["BoltzTraP2 interpolated the bands from 765 irreducible k-points. The sums over the Fermi surface are at 300 K, without spin–orbit coupling. The plasma frequency is Drude's, unscreened. All electrons are taken to have one mean free path λ, which isn't calculated. Correlations that make electrons heavier are left out."], "values": {"plasma_frequency_eV": 5.75, "rms_fermi_velocity_1e5_m_per_s": 7.25, "resistivity_times_mean_free_path_1e-16_ohm_m2": 11.2, "lowest_plasma_frequency_eV": 4.52, "highest_plasma_frequency_eV": 6.27, "resistivity_times_mean_free_path_along_best_axis_1e-16_ohm_m2": 9.45, "resistivity_times_mean_free_path_along_worst_axis_1e-16_ohm_m2": 18.1}, "structure": {"cell": {"a": 4.055, "c": 10.531}, "sites": [["Ca", "2g", 0, 0.5, 0.2496], ["Pd", "1a", 0, 0, 0], ["Cu", "1c", 0.5, 0.5, 0.5], ["Cu", "1d", 0, 0, 0.5], ["Cu", "2g", 0, 0.5, 0.8566], ["Ga", "1b", 0.5, 0.5, 0], ["Ga", "2g", 0, 0.5, 0.6273]], "relaxed_in": "r²SCAN", "starting_structure": "a calculated one from the Alexandria database"}, "ground_state": {"method": "r²SCAN", "program": "dft", "energy_above_hull_meV_per_atom": 78, "magnetic_order": "none"}, "notes_on_the_results": {"notes": ["The plasma frequency is 6.27 eV in the ab plane and 4.52 along c, with a root mean square of 5.75. On their own k-mesh, these sums have 0.42 states per eV and atom at the Fermi level.", "The resistivity times λ is 9.45 × 10⁻¹⁶ Ω m² in the ab plane and 18.1 along c, with a harmonic mean of 11.2."]}, "run_times": {"this_property": ["r²SCAN single point with band energies (10 atoms, 256 k-points, bands at 50 k-points): 41 s on 4 vCPUs (Intel Xeon).", "r²SCAN single point with band energies, 6 runs (10 atoms, 256 k-points): from 26 s (bands at 126 k-points) to 60 s (bands at 765 k-points) on 16 vCPUs, summing to 3.5 min.", "BoltzTraP2, band interpolation and Boltzmann transport, 4 runs (10 atoms, 9 bands): from 11 s (126 irreducible k-points) to 19 s (765 irreducible k-points) on 4 vCPUs (AMD EPYC), summing to 53 s.", "Together these used 63 vCPU-minutes."]}}